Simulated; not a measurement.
{"material": "amorphous Si₆₉Ti₁₃B₁₁Al₇ oxide", "family": "silicate glasses and oxynitrides", "design": {"base": "Si", "second": "Al", "second_percent": 7, "third": "Ti", "third_percent": 13, "fourth": "B", "fourth_percent": 11, "nitrogen": 0}, "nominal_atomic_percent": {"Al": 2.41, "B": 3.78, "O": 65.64, "Si": 23.71, "Ti": 4.47}, "method": "One cell of this glass, which learned potentials quenched from the melt and DFT then relaxed. One cell's values scatter about the glass's. Springs kept the hot anions from pairing. So fast a quench leaves more disorder than a real glass has, and the composition may really crystallise or unmix. VASP then calculated the cells in r²SCAN+rVV10 at one k-point, without spin. A cell counts as relaxed if no force is over 0.15 eV/Å. A learned potential proposes how the ions follow a strain or a field, and directions in which it slides are pinned. That can leave one cell's modulus a fifth too high. The moduli are Voigt's averages, an upper bound. Neighbours are counted within 1.32 times the cation's usual distance to its three nearest anions, and their means are over the cations. The mean bond length averages each kind of bond's median. The formation energy is from the elements' crystals and molecules, whose runs had their own cutoff and k-meshes, with no correction. The electrons' responses are plain r²SCAN's. The spectrum is of independent electrons on a finer mesh, with the empty bands raised by HSE06's shift. Tauc's line is fitted where α is 30,000 to 100,000 per cm, and no gap is given where it ends well below the cells' lowest transitions. The index is at 633 nm, from ε∞ in a finite field, with that spectrum's dispersion.", "check_against_measurements": {"summary": "Against measurements on dense films and bulk glasses of oxides and oxynitrides, this method's mean error, and its root-mean-square error in a change, were: density 1% low and 5% (45 cases); Young's modulus 18% low and 21% (29 cases); index 1% high and 3% (34 cases); dielectric constant κ 3% low and 37% (76 cases); Tauc gap 13% low and 23% (31 cases, and 1 with no value). Over amorphous materials of all sorts, they were 1% high and 2% for 50 bond lengths, and 1% high and 13% for 53 coordination numbers. No formation energy or thermal conductivity was compared.", "properties": {"density": {"bar": "met", "least_change_taken_as_resolved": "12%"}, "Young's modulus": {"bar": "missed, with an error in a change of 21% (23% among films), against a bar of 11% and 64% for predicting no change", "least_change_taken_as_resolved": "26%"}, "refractive index": {"bar": "missed, with an error in a change of 4.1% among films, against a bar of 3.5% and 19% for predicting no change", "least_change_taken_as_resolved": "7%"}, "dielectric constant κ": {"bar": "missed, with an error in a change of 37% (45% among films), against a bar of 15% and 90% for predicting no change", "least_change_taken_as_resolved": "57%"}, "Tauc gap": {"bar": "missed, with an error in a change of 23%, against a bar of 9% and 39% for predicting no change", "least_change_taken_as_resolved": "26%"}, "mean bond length": {"bar": "missed, with an error in a change of 2.7% among films, against a bar of 2% and 22% for predicting no change", "least_change_taken_as_resolved": "4%"}, "mean coordination number": {"bar": "missed, with an error in a change of 13% (15% among films), against a bar of 10% and 69% for predicting no change", "least_change_taken_as_resolved": "17%"}}}, "atoms_in_the_cell": {"Al": 2, "B": 4, "O": 67, "Si": 24, "Ti": 5}, "density_g_per_cm3": 2.529, "youngs_modulus_gpa": 73.906, "mean_coordination": 4.029, "mean_bond_length_angstrom": 1.645, "formation_energy_ev_per_atom": -2.962, "static_dielectric_constant": 5.373, "refractive_index": 1.609, "tauc_gap_ev": 4.612, "bulk_modulus_gpa": 45.969, "shear_modulus_gpa": 29.993, "electronic_dielectric_constant": 2.537, "hse06_gap_between_levels_at_gamma_ev": 4.487, "failures": [], "structure_from_the_learned_potential": {"cubic_cell_side_angstrom": 11.174, "positions_angstrom": {"Al": [[5.417, 10.011, 4.059], [5.873, 7.935, 10.373]], "B": [[5.098, 7.388, 3.065], [1.085, 1.313, 0.627], [10.709, 8.298, 5.218], [10.182, 2.352, 11.11]], "O": [[11.042, 1.906, 0.902], [9.419, 3.429, 0.124], [4.628, 9.002, 9.844], [6.527, 10.048, 5.41], [9.809, 5.06, 7.796], [2.514, 6.931, 6.221], [0.677, 4.146, 6.519], [7.787, 4.562, 9.546], [0.121, 9.876, 1.478], [4.863, 2.739, 5.08], [6.985, 9.098, 0.226], [9.981, 7.646, 1.906], [5.21, 0.389, 10.144], [5.835, 4.41, 2.123], [7.36, 7.834, 9.411], [0.672, 10.728, 8.815], [9.737, 5.137, 5.185], [7.932, 5.559, 0.838], [0.689, 4.205, 9.172], [0.824, 1.932, 7.957], [5.238, 3.498, 8.769], [8.059, 10.509, 9.509], [5.695, 10.341, 7.862], [2.722, 6.973, 0.152], [11.132, 1.121, 4.903], [10.186, 1.572, 9.857], [0.126, 8.224, 6.44], [3.659, 4.499, 0.691], [9.642, 2.781, 6.302], [11.029, 7.356, 4.304], [4.509, 5.25, 6.95], [7.934, 9.058, 7.072], [9.575, 2.937, 3.715], [7.929, 5.03, 3.383], [2.147, 8.763, 7.951], [1.48, 10.475, 3.778], [3.478, 5.453, 9.391], [5.336, 2.509, 0.422], [6.149, 9.786, 2.55], [4.508, 0.291, 3.97], [1.803, 0.638, 1.558], [1.351, 6.912, 2.313], [10.515, 5.254, 2.732], [5.15, 5.757, 4.66], [5.367, 7.977, 6.797], [8.544, 0.737, 4.873], [1.748, 10.869, 6.335], [7.507, 1.76, 7.586], [0.698, 6.65, 8.384], [2.597, 9.2, 1.757], [4.826, 8.242, 4.182], [2.881, 3.45, 7.789], [5.301, 6.445, 10.991], [3.27, 10.982, 8.534], [3.942, 2.634, 2.654], [1.536, 1.386, 10.509], [9.496, 0.031, 7.306], [9.587, 8.857, 10.827], [10.021, 5.769, 10.289], [6.343, 6.979, 2.618], [6.987, 0.528, 0.93], [6.982, 4.175, 6.712], [8.738, 10.014, 1.873], [9.84, 9.308, 4.953], [2.46, 1.667, 4.654], [7.365, 1.982, 9.973], [3.993, 7.028, 2.351]], "Si": [[4.033, 4.44, 8.295], [1.954, 10.35, 7.853], [4.682, 10.435, 9.127], [6.223, 1.351, 10.935], [6.36, 9.276, 6.857], [0.535, 1.08, 9.279], [1.299, 3.464, 7.847], [1.373, 7.56, 7.219], [10.885, 5.503, 8.945], [9.909, 9.103, 1.237], [3.976, 1.793, 4.065], [7.183, 10.201, 1.465], [8.747, 4.854, 10.797], [11.009, 6.793, 2.805], [9.429, 4.546, 3.707], [10.215, 4.286, 6.442], [2.646, 7.578, 1.648], [9.692, 1.85, 4.942], [4.667, 3.496, 1.49], [6.977, 5.537, 2.168], [1.509, 10.335, 2.171], [8.141, 9.032, 10.12], [3.817, 5.834, 10.936], [1.417, 0.461, 4.94]], "Ti": [[8.575, 0.834, 8.649], [4.311, 6.948, 5.792], [7.003, 3.34, 8.44], [5.576, 4.29, 5.653], [8.684, 10.339, 5.899]]}}, "structure_relaxed_by_dft": {"cubic_cell_side_angstrom": 11.099, "positions_angstrom": {"Al": [[5.251, 9.911, 3.999], [5.926, 7.848, 10.285]], "B": [[4.895, 7.021, 3.29], [1.051, 1.263, 0.644], [10.741, 8.159, 5.131], [10.058, 2.277, 11.07]], "O": [[10.872, 1.722, 0.925], [9.295, 3.34, 0.209], [4.717, 8.896, 9.648], [6.501, 9.869, 5.239], [9.742, 5.025, 7.833], [2.484, 6.83, 6.36], [0.651, 4.237, 6.438], [7.71, 4.502, 9.507], [11.059, 9.807, 1.87], [4.946, 2.912, 4.847], [6.926, 9.069, 0.216], [9.71, 7.551, 2.097], [5.284, 0.344, 10.082], [5.654, 4.387, 2.136], [7.486, 7.721, 9.431], [0.725, 10.774, 8.839], [9.521, 5.139, 5.227], [7.849, 5.443, 0.941], [0.799, 4.265, 9.097], [0.923, 2.019, 7.887], [5.267, 3.455, 8.554], [8.116, 10.4, 9.4], [5.72, 10.356, 7.712], [2.795, 6.917, 0.067], [11.08, 1.154, 4.842], [10.142, 1.642, 9.742], [0.118, 8.127, 6.405], [3.629, 4.398, 0.477], [9.619, 2.754, 6.33], [0.088, 7.218, 4.25], [4.708, 5.244, 6.666], [7.919, 8.977, 6.972], [9.337, 2.907, 3.769], [7.6, 4.942, 3.545], [2.12, 8.779, 7.936], [1.64, 10.468, 3.838], [3.647, 5.517, 9.127], [5.42, 2.521, 0.366], [5.761, 9.815, 2.381], [4.487, 0.36, 4.077], [1.776, 0.494, 1.48], [1.145, 6.672, 1.975], [10.23, 5.159, 2.756], [4.986, 5.938, 4.397], [5.349, 7.941, 6.815], [8.487, 0.681, 4.865], [1.763, 10.906, 6.354], [7.497, 1.688, 7.459], [0.612, 6.735, 8.491], [2.44, 8.995, 1.783], [4.588, 8.202, 4.238], [2.93, 3.575, 7.52], [5.357, 6.359, 10.915], [3.32, 10.96, 8.51], [3.851, 2.542, 2.509], [1.548, 1.577, 10.493], [9.541, 11.07, 7.187], [9.542, 8.908, 10.989], [9.948, 5.67, 10.339], [6.165, 6.956, 2.576], [7.063, 0.543, 0.91], [7.024, 4.104, 6.506], [8.455, 9.855, 2.137], [9.858, 9.145, 4.796], [2.474, 1.807, 4.674], [7.407, 1.941, 9.826], [3.754, 6.784, 2.488]], "Si": [[4.153, 4.48, 8.012], [1.979, 10.366, 7.858], [4.746, 10.369, 9.017], [6.289, 1.341, 10.829], [6.347, 9.235, 6.739], [0.605, 1.221, 9.232], [1.364, 3.562, 7.727], [1.334, 7.543, 7.285], [10.814, 5.493, 8.984], [9.702, 9.046, 1.515], [3.965, 1.862, 4.005], [6.998, 10.14, 1.493], [8.645, 4.768, 10.79], [10.864, 6.652, 2.77], [9.172, 4.506, 3.777], [10.115, 4.295, 6.446], [2.555, 7.375, 1.607], [9.611, 1.819, 4.963], [4.591, 3.44, 1.377], [6.795, 5.518, 2.178], [1.47, 10.198, 2.258], [8.174, 8.98, 10.134], [3.866, 5.781, 10.728], [1.469, 0.556, 4.949]], "Ti": [[8.607, 0.793, 8.516], [4.226, 6.994, 5.802], [7.025, 3.291, 8.295], [5.836, 4.403, 5.247], [8.727, 10.178, 5.79]]}}, "run_times": ["melt and quench on the learned potential PET-MAD-S 1.6 (with VASP's single points, to correct its pressure), 6 runs (99 to 102 atoms): 5,229 to 5,817 s each on 4 vCPUs (AMD EPYC, Intel Xeon).", "r²SCAN+rVV10 relaxation in VASP, 6 runs (99 to 102 atoms): 313 to 953 s each on 16 vCPUs (AMD EPYC, Intel Xeon).", "r²SCAN response to a field in VASP, 4 runs (99 to 102 atoms): 875 to 2,867 s each on 16 vCPUs (AMD EPYC, Intel Xeon).", "r²SCAN response to a field in VASP (again, by damped steps, as the Born charges had missed their sum rule), 4 runs (99 to 102 atoms): 1,701 to 2,914 s each on 16 vCPUs (AMD EPYC).", "r²SCAN+rVV10 force constants in VASP, 4 runs (99 to 102 atoms): 495 to 855 s each on 16 vCPUs (AMD EPYC, Intel Xeon).", "r²SCAN+rVV10 elastic constants in VASP, 6 runs (99 to 102 atoms): 718 to 1,594 s each on 16 vCPUs (AMD EPYC, Intel Xeon).", "HSE06 levels in VASP, 4 runs (99 to 102 atoms): 131 to 177 s each on 16 vCPUs (AMD EPYC, Intel Xeon).", "r²SCAN optical spectrum in VASP, 4 runs (99 to 102 atoms): 493 to 611 s each on 16 vCPUs (AMD EPYC, Intel Xeon)."]}